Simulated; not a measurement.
{"formula": "LaMnCoP2", "space_group": "I-4m2", "property": "orbital make-up of the electronic states", "method": {"name": "r²SCAN, with Löwdin's projections of the states", "program": "our DFT code", "known_error": "In our tests on 61 crystals, our DFT code and VASP agreed within 0.05 eV on a centre and 1 point on a share nine times in ten, but another choice of orbitals often changes a share by 10 to 60% of itself, and typically moves a centre by 0.1 eV, or by 0.3 for an early metal's d and 0.7 for a metal's p."}, "notes": ["Our DFT code projects the states on free atoms' orbitals, made orthogonal by Löwdin's method, and our own script averages over energy, so counts and shares are approximate.", "A shell's centre is the mean energy of the middle 80% of its filled states, over all its element's atoms, and its marks are the means around their 10% and 90% points. Its count includes its share of the bonds, so a formally empty shell has one too.", "Energies are from the Fermi level, and states are counted down to −12 eV, or −17 for La 5d and P 3p. A shell may have gaps between its marks, so its centre is a mean and needn't be a level. Weight in a distant band can pull a mark far out, and the centre too.", "Densities of states are of both spins, and are converged to about 5%, except beside narrow peaks and in dips. Those at the Fermi level are averaged over about 0.1 eV, so beside a steep edge they take in its tail.", "The rest of the states lies in shells that aren't named, such as most elements' outer s, or in no orbital, as between the atoms. Most metals' empty p shells aren't projected on, so their neighbours' counts and shares take in part of that weight.", "The d shell of La is wide enough to take in part of the neighbours' states, so its weight in the filled states and at the Fermi level can be too high.", "The f shell of La is empty in the free atom, so its count is mixed in from other states, and its weight in the filled states and at the Fermi level depends much on the projection.", "The remaining notes are on the crystal's structure and ground state.", "r²SCAN puts the magnetic metals Cr, Fe and Co too low in energy beside many of their compounds, so one that has been made can seem unstable, most of all where that element is among its competing phases.", "r²SCAN can give a metal moments that are too large, or that the real one lacks, and can choose the wrong order."], "caution": "The crystal's structure or ground state is in some doubt; see the notes after the results.", "structure": {"cell": {"a": 3.826, "c": 11.583}, "sites": [["La", "2a", 0, 0, 0], ["Mn", "2c", 0, 0.5, 0.25], ["Co", "2d", 0, 0.5, 0.75], ["P", "4e", 0, 0, 0.3588]], "relaxed_in": "r²SCAN", "starting_structure": "a calculated one from the Open Quantum Materials Database"}, "values": {"filled_shells": {"La 5d": {"electrons_per_atom": 2.2, "centre_eV": null, "lower_mark_eV": null, "upper_mark_eV": -0.5}, "La 4f": {"electrons_per_atom": 0.2, "centre_eV": -2.01, "lower_mark_eV": -5.6, "upper_mark_eV": -0.3}, "Mn 3d": {"electrons_per_atom": 5.8, "centre_eV": -2.74, "lower_mark_eV": -5.0, "upper_mark_eV": -0.8}, "Co 3d": {"electrons_per_atom": 7.9, "centre_eV": -2.39, "lower_mark_eV": -4.6, "upper_mark_eV": -0.7}, "P 3p": {"electrons_per_atom": 3.8, "centre_eV": -4.12, "lower_mark_eV": -5.8, "upper_mark_eV": -1.4}}, "states_at_the_fermi_level_per_eV_per_atom": 0.54, "mean_states_per_eV_per_atom_in_ranges_from_the_fermi_level": {"−1.5 to 0 eV": 0.78, "−0.3 to 0 eV": 0.63, "0 to 0.3 eV": 0.56, "0 to 1.5 eV": 0.68}, "shares_at_the_fermi_level_percent": {"Co 3d": 36, "Mn 3d": 20, "La 5d": 18, "P 3p": 14, "La 4f": 4, "the rest": 8}, "states_at_the_fermi_level_per_eV_per_atom_of_its_element": {"La 5d": 0.48, "La 4f": 0.097, "Mn 3d": 0.55, "Co 3d": 0.98, "P 3p": 0.19}}, "ground_state": {"method": "r²SCAN", "program": "our DFT code", "energy_above_hull_meV_per_atom": 133, "magnetic_order": "antiferromagnetic"}, "notes_on_the_results": {"notes": ["Part of La 5d lies far down, among the s bands, which pull its lower mark down to −9.2 eV, and can pull its centre too, which comes out at −3.14 eV, so neither is given as a value.", "Within 1.5 eV of the Fermi level the density of states, per eV and atom and averaged over about 0.1 eV, is highest (1.12) at −1.25 eV. Within 1.5 eV of the Fermi level it is lowest (0.26) at −0.35 eV.", "The remaining notes are on the crystal's structure and ground state.", "In its magnetic order, a distortion strains the crystal by up to 0.6%, which is averaged out in the structure that is given."]}, "run_times": {"this_property": ["Our DFT code, r²SCAN single point with density of states (10 atoms, 7×7×7 k-mesh, 2,028-point k-mesh for the density of states, spin-polarised): 58 s on 16 vCPUs (AMD EPYC)."]}}